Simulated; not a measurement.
{"formula": "SrMnRuP2", "space_group": "I-4m2", "property": "electric field gradients and quadrupole couplings", "method": {"name": "r²SCAN", "program": "dft", "known_error": "In our tests on 74 crystals, none a known magnet or with a U, 83 quadrupole couplings lay typically 10% from the measured ones, but small ones can be far off, and in four salts with nearly degenerate d orbitals Fe's Mössbauer splittings were mostly 1.6 to 3 times too large."}, "notes": ["The gradients are for atoms at rest. Vzz is the tensor's principal value of largest size. A coupling is the size of eQVzz/h, for the isotope's tabulated quadrupole moment Q (Stone, IAEA, INDC(NDS)-0833, 2021).", "The remaining notes are on the crystal's structure and ground state.", "r²SCAN can give a metal moments that are too large, or that the real one lacks, and can choose the wrong order."], "caution": "Some of these results are doubtful; see the notes after them.", "values": {"sites": {"Sr": {"Vzz_1e21_V_per_m2": -2.92, "asymmetry": 0.33, "isotope": "87Sr", "quadrupole_coupling_size_MHz": 21.5, "highest_NQR_line_MHz": 3.55}, "Mn": {"Vzz_1e21_V_per_m2": 3.07, "asymmetry": 0.93, "Vzz_axis": "along c", "isotope": "55Mn", "quadrupole_coupling_size_MHz": 24.5, "highest_NQR_line_MHz": 6.55}, "Ru": {"Vzz_1e21_V_per_m2": 3.77, "asymmetry": 0.33, "isotope": "101Ru", "quadrupole_coupling_size_MHz": 42.0, "highest_NQR_line_MHz": 12.3}, "P": {"Vzz_1e21_V_per_m2": -1.98, "asymmetry": 0.02}}}, "structure": {"cell": {"a": 3.921, "c": 11.912}, "sites": [["Sr", "2a", 0, 0, 0], ["Mn", "2c", 0, 0.5, 0.25], ["Ru", "2d", 0, 0.5, 0.75], ["P", "4e", 0, 0, 0.3573]], "relaxed_in": "r²SCAN", "starting_structure": "a calculated one from the Open Quantum Materials Database"}, "ground_state": {"method": "r²SCAN", "program": "dft", "energy_above_hull_meV_per_atom": 100, "magnetic_order": "antiferromagnetic", "kind_of_order_is_decided_in_this_method": false}, "notes_on_the_results": {"notes": ["By Löwdin's projections, Mn's d orbitals hold 5.76 electrons, and dxy + dx²−y² − (dxz + dyz)/2 − dz² is −0.05, with z along the axis of Vzz. These counts move charge from anions to cations, so they compare only between sites with like neighbours, and to about 0.03 electron. A positive imbalance makes Vzz more positive, but uneven p orbitals, which aren't counted, often outweigh it.", "At Sr, Ru and P, a coarser mesh of k-points may change the gradient by up to a quarter, or by 0.04 × 10²¹ V/m² where it is small.", "The gradients are those of the magnetic state, whose order, uneven filling of the orbitals or slight distortion can give a site a gradient or an asymmetry that the structure's symmetry forbids. Where it makes a site's atoms differ, the largest is given. Vzz runs from −1.98 to −1.90 at P. An NQR line leaves out the hyperfine field of that order, which would split it.", "Where the asymmetry is near 1, Vzz's sign and axis say little.", "The remaining notes are on the crystal's structure and ground state.", "The magnetic order is undecided, since the lowest states are too close to rank with confidence.", "In its magnetic order, a distortion strains the crystal by up to 0.5% and shifts atoms by up to 0.03 Å, which is averaged out in the structure that is given."]}, "run_times": {"this_property": ["r²SCAN single point with electric field gradients, 2 runs (10 atoms, spin-polarised): 73 s (1,120 k-points) and 2.3 min (2,304 k-points) on 16 vCPUs (AMD EPYC).", "r²SCAN single point (10 atoms, 800 k-points, spin-polarised): 63 s on 16 vCPUs (AMD EPYC).", "Together these used 74 vCPU-minutes."]}}